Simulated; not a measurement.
{"formula": "RuOBrCl", "space_group": "Imm2", "property": "refractive index and optical absorption", "method": {"name": "r²SCAN+rVV10 by independent particles, moved to HSE06's gap, without excitons, local fields, phonons or spin–orbit coupling", "program": "dft", "known_error": "We have no test on magnets, and in our tests on 54 other crystals with direct gaps over 1.2 eV, it missed the refractive index measured below the gap by 3% on average."}, "notes": ["The onsets share the error of HSE06's gap. In our one test on a magnet of a 4d or 5d metal HSE06's gap was about 2 eV wider than the measured one, and in 44 magnetic insulators of 3d metals it missed by 0.7 eV on average.", "The remaining notes are on the crystal's structure and ground state.", "Without a U, the gap in r²SCAN+rVV10 of a compound with moments on an open d shell can be several times too narrow.", "r²SCAN+rVV10 can choose the wrong magnetic order, or give one to a crystal that really has none."], "caution": "Some of these results are doubtful; see the notes after them.", "values": {"refractive_index_at_long_wavelengths": 3.22, "electronic_permittivity": 11.5, "refractive_index_at_589_nm": 6.81, "refractive_index_at_589_nm_by_polarisation": {"along a": 2.81, "along b": 15.0, "along c": 2.63}, "birefringence_at_long_wavelengths": 2.337, "birefringence_at_589_nm": 12.37, "abbe_number": null, "onset_of_direct_absorption_at_1_per_μm_eV": 1.98, "onset_above_band_gap_eV": 0.0, "onset_of_direct_absorption_at_10_per_μm_eV": 2.03, "direct_absorption_at_589_nm_per_μm": 66, "efficiency_of_an_ideal_solar_cell_0.5_μm_thick_by_direct_absorption_percent": 23.1}, "structure": {"cell": {"a": 3.623, "b": 3.67, "c": 11.656}, "sites": [["Ru", "2a", 0, 0, 0], ["O", "2b", 0, 0.5, 0.001], ["Br", "2b", 0, 0.5, 0.3514], ["Cl", "2b", 0, 0.5, 0.6375]], "relaxed_in": "r²SCAN+rVV10", "starting_structure": "a calculated one from the Open Quantum Materials Database"}, "ground_state": {"method": "r²SCAN+rVV10", "program": "dft", "energy_above_hull_meV_per_atom": 3, "magnetic_order": "antiferromagnetic"}, "notes_on_the_results": {"notes": ["Every transition is moved up by 1.14 eV, which makes the least direct gap 1.98 eV, as in HSE06. That is also its band gap.", "The transition across r²SCAN+rVV10's least direct gap is weak: its Kane energy 2|p|²/m is 0.09 eV, as a mean over polarisations (0.01 along a, 0.27 along b and 0.00 along c). The first transition at that point whose mean Kane energy is 1 eV or more lies 0.08 eV higher. But absorption is strong just above that gap, so the transition across the least direct gap doesn't describe the edge.", "Some polarisation reaches 1 per μm at 1.98 eV, and at 2.10 eV all of them do, a spread of 0.12 eV. By axis, it is first reached at 2.10 eV along a, 1.98 eV along b and 2.04 eV along c.", "Up to 9 eV, the mean ε₂, smoothed by 0.1 eV, has peaks of 51 at 2.2 eV, 4.0 at 3.7 eV, 6.9 at 5.1 eV and 5.3 at 6.9 eV.", "Light of 589 nm lies above the direct gap, so the index there is the real part of a complex one, which we haven't tested and which can change fast with the wavelength. The mean index doesn't rise from 656 nm to 486, where it is 4.70 and 2.56, so it has no Abbe number.", "The mean indices, the absorption, its onsets and the efficiency are from n and k averaged over the three principal polarisations, whose permittivities are the eigenvalues of the complex tensor. The electronic permittivity is the mean of those eigenvalues in the static limit, and so needn't be the mean index squared. At 589 nm the three polarisations have indices of 2.63, 2.81 and 15.00, and coefficients 4πk/λ of 2.1, 1.0 and 194 per μm. Where the polarisations differ much, a real film or powder can be far from their mean, depending on its grains' size and orientation.", "Sunlight (AM1.5G) offers 15.1 mA/cm² above the band gap of 1.98 eV, of which a film 500 nm thick on a mirror, with no reflection at its front, absorbs 15.0. With only the radiative loss of a perfect absorber with that gap, a film's efficiency would be 23.1%. That is as uncertain as the absorption near the edge.", "The shift exceeds the gap that it corrects, so the strength of the absorption near the edge is uncertain. Where that absorption is strong, the index is uncertain too, even at long wavelengths. In a magnet one shift for all transitions is crude, and those within an ion's own shell, which colour many such crystals, are missing. Local fields would lower the index and the absorption most for light polarised perpendicular to its layers. In our tests on four layered semiconductors, that index less the one within the layers was 0.2 to 0.6 too high, so a large birefringence may be half the real one, and a small one many times too small or of the wrong sign.", "The remaining notes are on the crystal's structure and ground state.", "The ground state leaves out spin–orbit coupling, which is strong on Ru, and can change or remove the moments, and with them the order and any gap."]}, "run_times": {"this_property": ["HSE06 single point with band energies (8 atoms, 60 k-points, bands at 8 k-points, spin-polarised): 48 s on 16 vCPUs (Intel Xeon).", "r²SCAN+rVV10 single point with independent-particle optics (8 atoms, 288 k-points, 77 bands, k·p interpolation between the k-points, spin-polarised): 22 s on 16 vCPUs (AMD EPYC).", "r²SCAN+rVV10 single point with independent-particle optics (8 atoms, 288 k-points, 1 k-point for the optics, 22 empty bands, spin-polarised): 64 s on 16 vCPUs (Intel Xeon).", "Together these used 36 vCPU-minutes."]}}